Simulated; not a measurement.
{"subject": "Diffusion of one Ru adatom on Mo(110) with Cu in a quarter of its top layer", "series": ["Adatoms on Mo(110) with Cu in a quarter of its top layer, in which the adatom changes", "Ru adatoms on Mo(110), with a solute in a quarter of its top layer, in which the solute changes"], "substrate": "The cell has Cu₄Mo₆₀ and one adatom, in 10.89 × 10.89 Å at 109°, and is 22.2 Å high. It was cut from the bcc crystal (a = 3.143 Å in r²SCAN+rVV10), with close-packed rows along x, and its lowest 32 atoms are held. The added element's arrangement is a chosen model, p(2×2), and wasn't compared with others, such as mixed, clustered or misfitted ones. The clean slab was relaxed in each semilocal method, also from one random shake, which found nothing lower by over 0.02 eV. No other reconstruction was tried, whatever the real face does.", "method": {"r²SCAN+rVV10": "Plane-wave PAW in the DFT code, with a cutoff of 450 eV (the middle of a smooth one), 3 × 3 k-points centred on Γ, Gaussian smearing of 0.15 eV extrapolated to zero, and a dipole correction. Spin is collinear, with a free moment. Each site and saddle is converged to 0.03 eV/Å on DFT's own forces, and each saddle's DFT curvature along its path is negative or nearly zero, unless a doubt says otherwise. Forces had an SCF tolerance of 1e-6 eV an atom, which is looser than the default. Each energy had the default, and the program's search for lower electronic states.", "PBEsol": "Converged in the same way at its own lattice constant (-0.4%), with a cutoff of 420 eV. Its points began at r²SCAN+rVV10's, and it had no search of its own for other sites or paths.", "RPBE": "Converged in the same way at its own lattice constant (+1.0%), with a cutoff of 420 eV. Its points began at r²SCAN+rVV10's, and it had no search of its own for other sites or paths.", "search": "The learned potential PET-MAD-S v1.6.0 and then PET-OMat-S v1.0.0, corrected to this case's 27 r²SCAN+rVV10 points, proposed the structures. From 14 unlike places it found 2 sites and traced 4 paths between sites, and 5 exchanges with one surface atom, of which DFT followed the lowest if it came within about 0.6 eV of the hops. Every energy here is DFT's, but which sites a saddle joins, and the stability of each point in other directions, rest on that corrected potential.", "left_out": "The energies have no zero-point or thermal part, and no spin–orbit coupling. The cell is neutral, and the surface has no defects but those named."}, "known_errors": ["No measurement on a strained, capped, alloyed or partly covered metal was compared. Against 87 measured barriers on flat faces, mostly of metals, r²SCAN+rVV10's median error is 26% (0.08 eV), more often too high than too low, which misses our mark of 20%. Between cases that share an adatom or a substrate and differ by over 0.1 eV, it has the right order in 169 of 186 pairs, with a mean error of 47% of the mean difference. The measurements have errors too, and those of different laboratories sometimes differ severalfold. On the 67 that all three have, the median errors are 25% in r²SCAN+rVV10, 26% in PBEsol and 19% in RPBE.", "Against 26 measured adsorption energies of metal atoms, nearly all on metals, r²SCAN+rVV10's median error is 26% (0.53 eV; always guessing the measured median gives 15%), and it binds too strongly in 21. That misses our mark of 10%.", "A harder search from other starts, begun on another potential, was made for 24 random cases of this sort. It changed none of 31 barriers by over 0.03 eV, and 2 more had a value in only one of the searches. Rearranged structures are only met by chance, and it met one over 0.1 eV below the usual search's lowest in 1 of those cases. In one its lowest site was 1.6 eV (20%) higher.", "In 15 random cases on flat metals, two more layers with a finer k-mesh and more vacuum changed barriers by a mean of 0.01 eV (2% of their mean size) and at most 0.03 eV, and adsorption energies by a mean of 0.04 eV (1% or less of their mean size) and at most 0.14 eV. In 1 case the larger cell gave no barrier. In one more the two cells' lowest sites were unlike structures, 2.8 eV apart.", "In 11 random cases on flat metals, a wider cell changed barriers by a mean of 0.01 eV (3% of their mean size) and at most 0.07 eV, and adsorption energies by a mean of 0.04 eV (1% of their mean size) and at most 0.11 eV. In one more the two cells' lowest sites were unlike structures, 1.1 eV apart."], "meanings": "An adsorption energy is from the clean slab and the free atom, and is negative where the atom binds. A barrier for hopping is the highest saddle on the lowest route that was found from the adatom's lowest site to a copy of it, less that site's energy. A structure counts as rearranged, and not as a site, if an atom of the slab has left its place, or if the adatom lies over 2 Å below where it would touch the slab from above (by covalent radii). In an exchange the adatom takes a surface atom's place, and that atom becomes the adatom. Its barrier also counts from the lowest site.", "energies_eV": {"barrier for hopping, in the easiest direction": {"r²SCAN+rVV10": 0.976, "PBEsol": 1.015, "RPBE": 1.016}, "barrier for exchange with a surface atom": {"r²SCAN+rVV10": 1.056, "PBEsol": 0.953, "RPBE": 0.946}, "adsorption energy": {"r²SCAN+rVV10": -6.021, "PBEsol": -7.02, "RPBE": -5.597}}, "agreement_between_methods": ["The barrier for hopping spans 0.040 eV among these 3 methods, or 4% of their mean size.", "The adsorption energy spans 1.423 eV among these 3 methods, or 23% of their mean size.", "Of the easiest hop and exchange, the easiest hop is lower in r²SCAN+rVV10, while exchange is lower in PBEsol and RPBE.", "They agree on the sign of each energy that more than one of them gives."], "rates_per_second": {"about": "At 25, 100, 250 and 400 °C, for crossing one copy of that saddle from the site that its barrier counts from, by transition-state theory with no tunnelling or recrossing. Every method takes r²SCAN+rVV10's prefactors, which treat the adatom alone, on a held slab, as a quantum harmonic oscillator. The prefactors haven't been checked against measurements, and an error of 0.1 eV in a barrier changes a rate 49-fold at 25 °C and 5.6-fold at 400 °C.", "hopping, in the easiest direction": {"prefactor": "1.8e12, 1.8e12, 1.7e12, 1.7e12 (from vibrations of 2.0, 3.4 and 6.8 THz at the site, and 4.1 and 6.4 THz across the saddle)", "r²SCAN+rVV10": "5.6e-5, 1.2e-1, 6.9e2, 8.6e4", "PBEsol": "1.2e-5, 3.4e-2, 2.9e2, 4.4e4", "RPBE": "1.2e-5, 3.3e-2, 2.9e2, 4.3e4", "fastest_over_slowest": "4.7, 3.5, 2.4, 2"}, "exchange with a surface atom": {"prefactor": "1.8e12, 1.8e12, 1.7e12, 1.7e12 (assumed to be that for hopping in the easiest direction, so these rates may be tenfold off or more)", "r²SCAN+rVV10": "2.5e-6, 9.6e-3, 1.2e2, 2.2e4", "PBEsol": "1.4e-4, 2.4e-1, 1.2e3, 1.3e5", "RPBE": "1.8e-4, 2.9e-1, 1.3e3, 1.4e5", "fastest_over_slowest": "72, 31, 11, 6.7"}}, "routes_in_r²SCAN+rVV10": {"barrier for hopping, in the easiest direction": "Routes of this height span the whole plane. On the corrected potential one of them has 2 moves, of 2.5 and 3.0 Å, and advances by (-5.4, 0.0) Å.", "barrier for exchange with a surface atom": "On the corrected potential the Cu atom that is pushed out ends 3.1 Å from where the adatom was."}, "sites_and_saddles_in_r²SCAN+rVV10": {"lowest site": {"place": "0.3 Å from a long bridge (the lattice's own site)", "nearest_neighbours_A": "2 Mo at 2.36, 1 Mo at 2.64", "height_over_the_clean_slab's_outermost_atom_A": 1.73, "most_displaced_atom_of_the_slab": "Cu, by 0.13 Å", "adatom's_Bader_charge_e": -0.58, "adatom's_Hirshfeld_moment_muB": 0.0, "change_in_the_work_function_eV": -0.19, "atoms_around_the_adatom_A": "Ru 0.00 0.00 0.00; Mo 1.17 1.15 -1.70; Mo -0.70 -1.48 -1.70; Mo -1.66 1.17 -1.68; Cu 2.00 -1.41 -1.63; Mo 0.27 -0.19 -3.80; Cu -3.42 -1.50 -1.74; Cu 0.28 3.72 -1.74"}, "saddle of the hop": {"energy_over_the_lowest_site_eV": 0.976, "place": "a short bridge", "nearest_neighbours_A": "1 Mo at 2.21, 1 Cu at 2.38", "height_over_the_clean_slab's_outermost_atom_A": 1.73, "most_displaced_atom_of_the_slab": "Cu, by 0.27 Å", "adatom's_Bader_charge_e": -0.44, "adatom's_Hirshfeld_moment_muB": 0.24, "cell's_moment_muB": 0.26, "change_in_the_work_function_eV": -0.2, "adatom's_rough_share_of_the_motion_along_the_path": 0.88, "atoms_around_the_adatom_A": "Ru 0.00 0.00 0.00; Mo 1.49 -0.06 -1.63; Cu -1.46 -0.04 -1.87; Mo -0.31 -2.45 -1.64; Mo 0.57 2.49 -1.69; Mo -2.13 2.53 -1.69; Mo 2.42 -2.63 -1.73; Mo -0.28 1.26 -3.84; Mo 0.54 -1.31 -3.82"}, "saddle of the exchange": {"energy_over_the_lowest_site_eV": 1.056, "nearest_neighbours_A": "1 Cu at 2.38, 1 Mo at 2.40, 2 Mo at 2.46", "height_over_the_clean_slab's_outermost_atom_A": 1.04, "most_displaced_atom_of_the_slab": "Cu, by 1.58 Å, with its neighbours 1 Ru at 2.38, 1 Mo at 2.51, 2 Mo at 2.56 Å", "adatom's_Bader_charge_e": -0.65, "adatom's_Hirshfeld_moment_muB": 0.0, "change_in_the_work_function_eV": 0.14, "adatom's_rough_share_of_the_motion_along_the_path": 0.24, "atoms_around_the_adatom_A": "Ru 0.00 0.00 0.00; Cu 1.37 1.94 0.11; Mo -1.26 -1.78 -1.01; Mo -1.93 1.10 -1.06; Mo 1.68 -1.45 -1.05; Mo -0.15 -0.21 -3.02; Mo -0.16 3.63 -1.05; Mo 3.48 1.06 -1.05; Mo 2.54 -0.18 -3.14; Mo -1.01 2.34 -3.14"}, "end of the exchange": {"nearest_neighbours_A": "1 Cu at 2.46, 1 Mo at 2.57, 1 Mo at 2.63, 2 Mo at 2.66, 2 Mo at 2.72, 1 Mo at 2.98, 1 Mo at 2.99", "height_over_the_clean_slab's_outermost_atom_A": -0.06, "most_displaced_atom_of_the_slab": "Cu, by 2.38 Å, with its neighbours 1 Ru at 2.46, 1 Mo at 2.52, 2 Mo at 2.80 Å", "place": "in the place of the atom that it pushed out", "adatom's_Bader_charge_e": -0.78, "adatom's_Hirshfeld_moment_muB": 0.0, "change_in_the_work_function_eV": -0.04, "atoms_around_the_adatom_A": "Ru 0.00 0.00 0.00; Cu 0.92 1.30 1.89; Mo -0.89 -1.26 -2.06; Mo 0.96 1.36 -2.03; Mo 0.97 -2.48 0.09; Mo -2.66 0.09 0.09; Mo 2.72 0.05 0.13; Mo -0.86 2.58 0.13; Mo 1.83 -1.21 -2.02; Mo -1.75 1.32 -2.02; Mo -1.79 -2.53 0.03; Mo 1.91 2.70 0.05"}, "other site 1": {"energy_over_the_lowest_site_eV": 0.011, "place": "a long bridge (the lattice's own site)", "nearest_neighbours_A": "1 Mo at 2.36, 1 Cu at 2.44, 2 Mo at 2.56", "height_over_the_clean_slab's_outermost_atom_A": 1.55, "most_displaced_atom_of_the_slab": "Cu, by 0.28 Å", "adatom's_Bader_charge_e": -0.56, "adatom's_Hirshfeld_moment_muB": 0.0, "change_in_the_work_function_eV": -0.14, "atoms_around_the_adatom_A": "Ru 0.00 0.00 0.00; Mo -1.03 -1.46 -1.54; Cu 1.09 1.54 -1.55; Mo 1.77 -1.10 -1.49; Mo -1.63 1.30 -1.49; Mo 0.01 0.01 -3.66; Mo 0.02 -3.87 -1.55; Mo -3.66 -1.27 -1.55"}}, "clean_surface": {"work_function_eV": {"r²SCAN+rVV10": 4.51, "PBEsol": 4.51, "RPBE": 4.25}, "top_layer's_d_band_centre_from_the_Fermi_level_eV": {"r²SCAN+rVV10": {"Cu": -2.76, "Mo": -0.18}}}, "free_atom": {"moment_muB": {"r²SCAN+rVV10": 4.0, "PBEsol": 4.0, "RPBE": 4.0}}, "run_times": ["r²SCAN+rVV10 relaxation of a bulk metal in the DFT code (1 atoms): 9 s on 8 vCPUs (AMD EPYC).", "r²SCAN+rVV10 relaxation of a clean slab (64 atoms): 422 s on 16 vCPUs (AMD EPYC).", "search for sites and paths on the learned potential PET-MAD-S v1.6.0 (65 atoms): 371 s on 8 vCPUs (AMD EPYC).", "r²SCAN+rVV10 single points that steer the search in the DFT code, 7 runs (65 atoms): 216 to 859 s each on 16 vCPUs (AMD EPYC, AMD EPYC 9755, Intel Xeon).", "search for sites and paths on the learned potential PET-OMat-S v1.0.0, corrected to the DFT points so far, 4 runs (65 atoms): 159 to 408 s each on 8 vCPUs (AMD EPYC).", "r²SCAN+rVV10 points that settle a minimum, and its search for lower states, in the DFT code, 3 runs (65 atoms): 880 to 1,961 s each on 16 vCPUs (Intel Xeon).", "r²SCAN+rVV10 points that settle a saddle, and its search for lower states, in the DFT code, 2 runs (65 atoms): 1,477 to 1,499 s each on 16 vCPUs (Intel Xeon).", "r²SCAN+rVV10 single point of a clean slab, with the search for lower states, in the DFT code (64 atoms): 576 s on 16 vCPUs (AMD EPYC).", "r²SCAN+rVV10 states of a free atom in the DFT code (1 atoms): 40 s on 8 vCPUs (AMD EPYC).", "r²SCAN+rVV10 single points for the adatom's vibrations in the DFT code, 2 runs (65 atoms): 354 to 1,675 s each on 16 vCPUs (AMD EPYC, Intel Xeon 6975P-C).", "PBEsol relaxation of a bulk metal in the DFT code (1 atoms): 7 s on 8 vCPUs (AMD EPYC).", "PBEsol relaxation of a clean slab, 2 runs (64 atoms): 32 to 422 s each on 16 vCPUs (AMD EPYC).", "PBEsol single point of a clean slab, with the search for lower states, in the DFT code (64 atoms): 243 s on 16 vCPUs (AMD EPYC).", "PBEsol states of a free atom in the DFT code (1 atoms): 14 s on 8 vCPUs (AMD EPYC).", "PBEsol points that settle a minimum, and its search for lower states, in the DFT code, 2 runs (65 atoms): 340 to 572 s each on 16 vCPUs (AMD EPYC, Intel Xeon).", "PBEsol points that settle a saddle, and its search for lower states, in the DFT code, 2 runs (65 atoms): 637 to 757 s each on 16 vCPUs (AMD EPYC 9755, Intel Xeon).", "RPBE relaxation of a bulk metal in the DFT code (1 atoms): 7 s on 8 vCPUs (AMD EPYC).", "RPBE relaxation of a clean slab, 2 runs (64 atoms): 35 to 375 s each on 16 vCPUs (AMD EPYC, Intel Xeon).", "RPBE single point of a clean slab, with the search for lower states, in the DFT code (64 atoms): 335 s on 16 vCPUs (AMD EPYC).", "RPBE states of a free atom in the DFT code (1 atoms): 16 s on 8 vCPUs (AMD EPYC).", "RPBE points that settle a minimum, and its search for lower states, in the DFT code, 2 runs (65 atoms): 294 to 453 s each on 16 vCPUs (AMD EPYC).", "RPBE points that settle a saddle, and its search for lower states, in the DFT code, 2 runs (65 atoms): 572 to 928 s each on 16 vCPUs (AMD EPYC, AMD EPYC 9755)."]}